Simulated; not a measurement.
{"formula": "HfTe2", "space_group": "P-3m1", "property": "sound speeds, the Debye temperature, and rough estimates of the thermal conductivity", "method": {"name": "Christoffel's equation for sound, starting from the crystal as relaxed in revTPSS", "program": "VASP 6.6.1", "run_in": "revTPSS", "by_quantity": ["Debye temperature, longitudinal speed of sound, transverse speed of sound: revTPSS, from the elastic constants"], "in_general": "The elastic constants, from strained cells in the ground state's own method, give the speeds and the Debye temperature. Cahill's model gives the conductivity of a glass, and Slack's formula a rough one for the crystal, with no scattering calculated and the anharmonicity guessed from Poisson's ratio. In our test on 51 measured crystals, with r²SCAN's elastic constants, Slack's was typically off by a factor of 2.6, either way. The ground state's own program gives the stresses. Our own scripts fit the elastic constants to them, and apply the published formulas.", "caveats": ["revTPSS has no long-range dispersion forces, so any speed that rests on contacts between neutral layers, chains or molecules is unsure."]}, "notes": ["revTPSS has no long-range dispersion forces, so any speed that rests on contacts between neutral layers, chains or molecules is unsure."], "values": {"longitudinal_sound_speed_of_a_polycrystal_in_km/s": 2.46, "shear_sound_speed_of_a_polycrystal_in_km/s": 1.58, "Debye_mean_of_the_sound_speeds_in_km/s": 1.68, "highest_sound_speed_in_any_direction_in_km/s": 3.01, "lowest_sound_speed_in_any_direction_in_km/s": 1.3, "acoustic_impedance_of_a_polycrystal_in_MRayl": 19.9, "Debye_temperature_from_the_elastic_constants_in_K": 161, "least_lattice_thermal_conductivity_at_300_K_by_Cahill's_model_in_W/(m_K)": 0.32, "lattice_thermal_conductivity_at_300_K_by_Slack's_formula_in_W/(m_K)": null}, "structure": {"cell": {"a": 3.893, "c": 6.803}, "sites": [["Hf", "1a", 0, 0, 0], ["Te", "2d", "1/3", "2/3", 0.2628]], "relaxed_in": "revTPSS", "starting_structure": "a calculated one from the Materials Project"}, "notes_on_the_results": {"notes": ["Sound, from the elastic constants by VASP's revTPSS: in a polycrystal 2.46 km/s lengthwise and 1.58 in shear, from a bulk modulus of 22.0 GPa, a shear modulus of 20.2 GPa and a density of 8.06 g/cm³. Its acoustic impedance is 19.9 MRayl.", "The three waves' speeds in km/s are 2.99, 2.00 and 1.30 along a; 1.87, 1.36 and 1.36 along c. Over all directions they range from 1.30 to 3.01.", "Debye temperature: 161 K, from a mean speed of 1.68 km/s, which is over the single crystal's directions and weights the slowest waves most.", "Cahill's model gives 0.32 W/(m K) at 300 K for the conductivity that its lattice would have as a glass, which is roughly the least that it could have.", "In revTPSS it is a metal, whose electrons carry and scatter heat, so Slack's estimate is left out."]}, "run_times": {"this_calculation": ["The learned potential PET-OMat, finite-difference Hessian to precondition DFT's relaxation, 4 runs (3 atoms): 10 to 14 s each on 4 vCPUs (AMD EPYC), summing to 49 s.", "VASP, revTPSS relaxation in a fixed cell for the elastic constants, 4 runs (3 atoms, 3,971 k-points): from 4.9 min (2 steps) to 6.0 min (3 steps) on 32 vCPUs, summing to 22 min.", "Together these used 12 vCPU-hours."]}}